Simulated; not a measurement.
{"formula": "Ba3Bi2TeO9", "space_group": "P-3c1", "property": "dielectric response", "method": {"name": "r²SCAN perturbation theory, at 0 K", "program": "dft", "known_error": "In our tests of r²SCAN on salts of Pb or Bi, without spin–orbit coupling, the static permittivity was typically 17% from the measured one and up to 68% (12 crystals), and no electronic permittivity under 10 was compared with a measurement."}, "notes": ["The indices and the reflectance, at normal incidence, hold well below the gap and above the vibrations, and the polarisability is by Clausius and Mossotti's relation. A single permittivity is a mean over directions, and the single index and the reflectance follow from the mean electronic permittivity. The principal indices are listed lowest first, and the birefringence is their spread.", "Tensors have x along a and y in the plane of a and b, and a Born tensor is that of the atom at its site's listed position, with a row for each direction of the field. An element's sites are numbered in the structure's order.", "The listed frequencies are harmonic, at Γ and transverse, with each degenerate set given once. Stability away from Γ wasn't calculated.", "The remaining notes are on the crystal's structure and ground state.", "With spin–orbit coupling a gap in r²SCAN is usually too narrow, so it needn't be nearer the real one than the gap without."], "caution": "Some of these results are doubtful; see the notes after them.", "values": {"static_permittivity": 33.9, "electronic_permittivity": 5.01, "ionic_permittivity": 28.9, "refractive_index": 2.24, "principal_refractive_indices": [2.192, 2.261, 2.261], "birefringence": 0.069, "reflectance_below_the_gap": 0.146, "electronic_polarisability_Å3_per_formula_unit": 33.8, "static_permittivity_tensor": [[29.6, 0, 0], [0, 29.6, 0], [0, 0, 42.3]], "electronic_permittivity_tensor": [[5.11, 0, 0], [0, 5.11, 0], [0, 0, 4.81]], "born_charges_e": [{"site": "Ba1", "mean": 2.66, "tensor": [[2.69, 0, 0], [0, 2.69, 0], [0, 0, 2.61]]}, {"site": "Ba2", "mean": 2.78, "tensor": [[2.86, 0.02, 0], [-0.02, 2.86, 0], [0, 0, 2.61]]}, {"site": "Bi", "mean": 4.85, "tensor": [[5.17, 0.37, 0], [-0.37, 5.17, 0], [0, 0, 4.2]]}, {"site": "Te", "mean": 6.05, "tensor": [[5.86, 0.61, 0], [-0.61, 5.86, 0], [0, 0, 6.45]]}, {"site": "O1", "mean": -2.78, "tensor": [[-1.64, 0, 0], [0, -4.32, 1.94], [0, 1.42, -2.4]]}, {"site": "O2", "mean": -2.6, "tensor": [[-2.03, 0.18, -0.16], [0.34, -3.2, 0.92], [-0.07, 1.04, -2.58]]}], "infrared_active_frequencies_cm-1": [54, 61, 66, 82, 106, 111, 119, 129, 135, 150, 227, 240, 244, 272, 291, 361, 363, 364, 422, 490, 571, 581, 660], "permittivity_that_each_adds": [0.26, 0.05, 4.71, 4.34, 2.32, 1.75, 0.59, 8.9, 0.01, 0.08, 0.31, 0.27, 0.0, 0.54, 0.4, 1.59, 0.05, 0.37, 1.44, 0.66, 0.03, 0.19, 0.01], "other_optical_frequencies_cm-1": [9, 37, 51, 67, 72, 78, 83, 91, 108, 117, 118, 122, 126, 151, 158, 159, 171, 177, 201, 202, 260, 278, 296, 367, 379, 380, 381, 396, 407, 523, 546, 619, 657, 657, 664], "highest_polar_longitudinal_frequency_cm-1": 667}, "structure": {"cell": {"a": 6.212, "c": 14.819}, "sites": [["Ba", "2a", 0, 0, 0.25], ["Ba", "4d", "1/3", "2/3", 0.081], ["Bi", "4d", "1/3", "2/3", 0.3324], ["Te", "2b", 0, 0, 0], ["O", "6f", 0.4459, 0, 0.25], ["O", "12g", 0.0759, 0.2857, 0.9248]], "relaxed_in": "r²SCAN", "starting_structure": "a measured one from the Crystallography Open Database"}, "ground_state": {"method": "r²SCAN", "program": "dft", "energy_above_hull_meV_per_atom": 0, "magnetic_order": "none"}, "notes_on_the_results": {"notes": ["The k-mesh may be coarse for the vibrations. It wasn't refined further, since a small error in their forces would change the static permittivity by under 4%.", "Of the 28.9 that the ions add to the mean permittivity, 8.90 comes from the vibration at 129 cm⁻¹ (kinetic energy 40% O, 24% Ba, 23% Te and 13% Bi), 4.71 from that at 66 cm⁻¹ (71% Ba, 13% Te and 13% O) and 4.34 from that at 82 cm⁻¹ (67% Ba, 15% O and 11% Bi). The lowest vibration that adds 0.1 or more is at 54 cm⁻¹ (42% O, 33% Ba and 17% Bi), and adds 0.26. The polar vibrations' mean frequency, weighted by what each adds and taken over inverse squares, is 102 cm⁻¹.", "The lowest optical vibration's kinetic energy is 62% O, 26% Ba and 12% Bi, and the highest one's 100% O.", "The lowest frequency is too near zero to tell whether the crystal would distort, since for such a vibration a real one under 20 cm⁻¹ can't be told from an imaginary one.", "The structure's symmetry forbids piezoelectricity.", "The remaining notes are on the crystal's structure and ground state.", "Without spin–orbit coupling, a wide gap in r²SCAN of an oxide of Bi is typically within about 10% of the measured edge of absorption."]}, "run_times": {"this_property": ["r²SCAN DFPT Γ-point phonons, permittivity and Born charges with their ground state (30 atoms, 36 k-points, further k-points of its own for the field's response): 94 s on 16 vCPUs (AMD EPYC)."]}}